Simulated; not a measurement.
{"subject": "a clean grain boundary", "material": "Cu (fcc)", "boundary": "Σ5 (670)/(9-20)[001] asymmetric tilt boundary", "method": "Plane-wave PAW DFT in our DFT code, at 0 K, without vibrations or spin–orbit coupling. The cell is a periodic bicrystal of 139 atoms, with two equivalent boundaries about 14 Å apart. r²SCAN relaxed its atoms (to 0.01 eV/Å, from a shaken start in place of the program's test for saddles) and its third vector, with the other two held at r²SCAN's bulk lattice. The boundary's energy is the bicrystal's excess over the perfect crystal, on the same k-points in the plane. The work of separation is the energy to part one boundary into two faces in the same repeat, so it has no plastic work and no larger reconstruction. The faces are as the cut leaves them, and may keep part of the boundary. r²SCAN relaxed the faces on a coarser mesh, and their energy is on the bicrystal's. The values in PBEsol and RPBE are single points on r²SCAN's structures, scaled evenly to each method's own bulk volume. The bicrystal's mesh has 64 k-points, a Gaussian smearing of 0.15 eV is extrapolated to none, and the smooth cutoff's middle is 450 eV in r²SCAN, 450 eV in PBEsol and 450 eV in RPBE. The search for lower electronic states was on for these energies.", "search": "Potentials only proposed the structures. 1,323 trials, many with annealing, varied the grains' slide and the boundary's number of atoms, in one coincidence cell alone. Most ran on the learned potential NEP89, and the learned potential PET-MAD ranked the best. The first two searches, which were independent, ended on the same energy. r²SCAN relaxed 3 candidates, and this is the lowest that ended soundly, or the simplest within 0.003 J/m² plus 0.7% of it. The cut is the weakest that the potential found among 114 flat and wavy ones, with the two weakest compared in r²SCAN.", "lab_check": "This sort missed its lab check, of clean boundaries in metals. The median of three of our higher-energy boundaries stood for a polycrystal. The energies were measured hot, and ours are at 0 K. Works of separation are unchecked.", "our_tests": "These are of samples from all our crystals. Of 62 boundaries searched again, about three times as long and from other seeds, 4 fell by 3 to 5% in energy and no other by over 1%. In 30, grains 1.7 times as thick changed the energy by 1.3% on average (at most 6.5%), and the excess volume by 0.03 Å (10% of its mean). Relaxing 13 again, with no symmetry and the program's own tolerances and test for saddles, left 12 within 0.5%, while one grain of the other transformed. On six, VASP's r²SCAN was within 3% of our DFT code's in the work of separation, and in the energy within 4%, or 0.003 J/m² for a twin of 0.02.", "geometry": {"disorientation_deg": 36.9, "lower_grain's_directions": {"x": "[001]", "y": "[7-60]"}, "r²SCAN_lattice_constants_A": [3.576, 3.576, 3.576], "in_series": ["the misorientation of the (310) twin, on other planes through [001], at 31.0° (the plane's inclination to (310))"]}, "boundary_energy_J_m2": {"r²SCAN": 1.066, "PBEsol": 1.119, "RPBE": 0.865}, "work_of_separation_J_m2": {"r²SCAN": 2.76, "PBEsol": 2.9, "RPBE": 1.9}, "agreement": "The methods agree on the sign of the boundary's energy, and span 24% of r²SCAN's value. The methods agree on the sign of the work of separation, and span 36% of r²SCAN's value.", "r²SCAN_form": {"about": "A bond joins atoms within 3.05 Å. An atom is disturbed if its nearest shells, of twelve or more atoms, lie, as a root mean square, over a tenth of the shortest bond from their places in either grain. A hole's radius is the distance from its middle to the nearest nucleus. Counts are for one boundary.", "excess_volume_A3_per_A2": 0.32, "repeat_in_coincidence_cells": 1, "repeat's_area_A2": 58.9, "the_boundary's_plane_is": "no mirror or glide plane", "disturbed_atoms_per_nm2": 35.6, "net_bonds_missing_per_nm2": 22.1, "bonds_cut_in_separation_per_nm2": 47.5, "shortest_distances_A": {"bicrystal": {"Cu–Cu": 2.28}, "bulk": {"Cu–Cu": 2.53}}, "roomiest_hole's_radius_A": {"bicrystal": 2.05, "bulk": 1.79}}, "r²SCAN_sites": {"about": "The 12 most disturbed of the boundary's unlike sites, and then the bulk's.", "columns": ["element", "height_over_the_boundary_A", "in_each_repeat", "bonds", "shortest_bond_A", "mean_bond_A", "voronoi_volume_A3", "bader_charge_e"], "rows": [["Cu", -1.19, 1, 11, 2.45, 2.54, 12.1, -0.05], ["Cu", 0.27, 1, 9, 2.28, 2.42, 11.2, -0.1], ["Cu", 1.01, 1, 10, 2.29, 2.5, 12.0, -0.07], ["Cu", -0.68, 1, 10, 2.28, 2.47, 11.4, -0.08], ["Cu", 0.83, 1, 14, 2.6, 2.76, 14.4, 0.13], ["Cu", -0.21, 1, 12, 2.54, 2.63, 13.2, 0.04], ["Cu", -1.67, 1, 10, 2.28, 2.46, 11.4, -0.07], ["Cu", 0.77, 1, 11, 2.5, 2.59, 13.0, 0.03], ["Cu", -1.08, 1, 10, 2.29, 2.52, 12.4, -0.04], ["Cu", 0.47, 1, 10, 2.28, 2.47, 11.7, -0.05], ["Cu", 1.43, 1, 10, 2.28, 2.47, 11.8, -0.04], ["Cu", 0.55, 1, 10, 2.48, 2.53, 13.0, 0.06], ["Cu", "bulk", null, 12, 2.53, 2.53, 11.4, 0.0]]}, "r²SCAN_other_forms": [{"repeat_in_coincidence_cells": 1, "boundary_energy_J_m2": 1.099, "excess_volume_A3_per_A2": 0.32}, {"repeat_in_coincidence_cells": 1, "boundary_energy_J_m2": 1.101, "excess_volume_A3_per_A2": 0.32}], "r²SCAN_structure": {"about": "The relaxed bicrystal, in Cartesian Å. One boundary lies at z = 13.80, and the other at about -1.", "cell": [[3.576, 0.0, 0.0], [-1.788, 16.483, 0.0], [0.0, -0.225, 27.6]], "atoms": ["Cu 0.89 2.76 0.26", "Cu 0.89 5.21 0.37", "Cu 0.89 0.16 0.52", "Cu -0.89 14.16 0.75", "Cu -0.89 11.63 0.87", "Cu -0.89 9.12 1.03", "Cu 2.68 6.61 1.27", "Cu 2.68 4.04 1.53", "Cu 2.68 1.55 1.75", "Cu 0.89 15.51 1.85", "Cu 0.89 12.98 2.06", "Cu 0.89 10.47 2.25", "Cu 0.89 7.95 2.42", "Cu 0.89 5.44 2.75", "Cu 0.89 2.91 2.87", "Cu 0.89 0.38 3.05", "Cu -0.89 14.35 3.24", "Cu -0.89 11.83 3.40", "Cu -0.89 9.30 3.59", "Cu 2.68 6.80 3.83", "Cu 2.68 4.26 4.06", "Cu 2.68 1.75 4.24", "Cu 0.89 15.71 4.39", "Cu 0.89 13.18 4.58", "Cu 0.89 10.66 4.76", "Cu 0.89 8.14 4.98", "Cu 0.89 5.63 5.23", "Cu 0.89 3.11 5.40", "Cu 0.89 0.58 5.58", "Cu -0.89 14.54 5.74", "Cu -0.89 12.02 5.92", "Cu -0.89 9.50 6.13", "Cu 2.68 6.99 6.37", "Cu 2.68 4.47 6.57", "Cu 2.68 1.94 6.75", "Cu 0.89 15.90 6.92", "Cu 0.89 13.38 7.09", "Cu 0.89 10.85 7.27", "Cu 0.89 8.34 7.52", "Cu 0.89 5.82 7.74", "Cu 0.89 3.30 7.92", "Cu 0.89 0.78 8.10", "Cu -0.89 14.74 8.26", "Cu -0.89 12.22 8.44", "Cu -0.89 9.68 8.66", "Cu 2.68 7.18 8.90", "Cu 2.68 4.66 9.09", "Cu 2.68 2.13 9.26", "Cu 0.89 16.10 9.44", "Cu 0.89 13.57 9.62", "Cu 0.89 11.04 9.75", "Cu 0.89 8.53 10.07", "Cu 0.89 6.02 10.25", "Cu 0.89 3.50 10.44", "Cu 0.89 0.97 10.64", "Cu -0.89 14.93 10.74", "Cu -0.89 12.44 10.96", "Cu -0.89 9.87 11.23", "Cu 2.68 7.37 11.46", "Cu 2.68 4.85 11.63", "Cu 2.68 2.32 11.74", "Cu 0.89 16.32 11.98", "Cu 0.89 11.27 12.13", "Cu 0.89 13.73 12.24", "Cu 0.89 8.68 12.61", "Cu 0.89 6.16 12.72", "Cu 0.89 3.77 12.96", "Cu -0.89 15.14 13.12", "Cu 0.89 1.14 13.33", "Cu -0.89 12.34 13.59", "Cu 2.68 2.68 14.07", "Cu 0.89 10.49 14.27", "Cu -0.89 8.76 14.35", "Cu 0.89 16.10 14.57", "Cu 2.68 5.22 14.63", "Cu 0.89 7.11 14.81", "Cu -0.89 14.29 15.23", "Cu 0.89 12.64 15.42", "Cu 0.89 3.44 15.50", "Cu -0.89 10.90 15.85", "Cu 2.68 1.64 16.11", "Cu 0.89 9.10 16.23", "Cu 0.89 -0.02 16.36", "Cu 2.68 7.33 16.48", "Cu 0.89 5.60 16.75", "Cu 0.89 14.74 16.84", "Cu 2.68 3.91 17.18", "Cu -0.89 12.95 17.25", "Cu 0.89 11.22 17.58", "Cu 0.89 2.15 17.71", "Cu -0.89 9.47 17.94", "Cu 2.68 0.36 18.16", "Cu 0.89 7.71 18.27", "Cu -0.89 15.09 18.56", "Cu 2.68 6.01 18.60", "Cu 0.89 4.31 18.97", "Cu 0.89 13.33 18.97", "Cu -0.89 11.57 19.35", "Cu 2.68 2.56 19.40", "Cu 0.89 9.85 19.69", "Cu 0.89 0.78 19.83", "Cu -0.89 8.13 20.05", "Cu 0.89 15.47 20.26", "Cu 0.89 6.41 20.40", "Cu -0.89 13.70 20.70", "Cu 2.68 4.68 20.74", "Cu 0.89 2.93 21.12", "Cu 0.89 11.95 21.13", "Cu -0.89 10.25 21.50", "Cu 2.68 1.16 21.54", "Cu 0.89 8.55 21.83", "Cu -0.89 15.90 21.94", "Cu 2.68 6.79 22.16", "Cu 0.89 14.11 22.39", "Cu 0.89 5.03 22.51", "Cu 2.68 3.31 22.84", "Cu -0.89 12.35 22.91", "Cu 0.89 1.52 23.26", "Cu 0.89 10.65 23.35", "Cu -0.89 8.93 23.61", "Cu 0.89 16.28 23.74", "Cu 0.89 7.16 23.87", "Cu -0.89 14.62 23.99", "Cu 2.68 5.36 24.25", "Cu 0.89 12.81 24.59", "Cu 0.89 3.62 24.68", "Cu 2.68 1.97 24.86", "Cu 0.89 9.15 25.29", "Cu -0.89 11.04 25.47", "Cu 0.89 0.16 25.52", "Cu 2.68 7.50 25.75", "Cu 0.89 5.77 25.83", "Cu -0.89 13.58 26.03", "Cu 2.68 3.92 26.51", "Cu 0.89 15.12 26.77", "Cu 2.68 1.12 26.98", "Cu 0.89 12.48 27.14", "Cu 0.89 10.09 27.38", "Cu 0.89 7.58 27.48"]}, "run_times": ["search for the boundary's low forms, on the learned potential NEP89 (in LAMMPS) and the learned potential PET-MAD, 2 runs: 501 to 539 s each on 16 vCPUs (AMD EPYC).", "r²SCAN relaxation of the bulk, in our DFT code (1 atoms): 13 s on 16 vCPUs (AMD EPYC).", "r²SCAN relaxation of one form of the boundary, with single points of it and of the perfect crystal, in our DFT code, 3 runs (139 atoms): 349 to 666 s each on 32 vCPUs (AMD EPYC).", "r²SCAN single points of the bicrystal and the perfect crystal, in our DFT code, 3 runs (139 atoms): 4,770 to 6,593 s each on 32 vCPUs (AMD EPYC).", "search for the weakest cut, on the learned potential PET-MAD (139 atoms): 74 s on 16 vCPUs (Intel Xeon).", "r²SCAN relaxation and single point of the cleaved cell, in our DFT code, 2 runs (139 atoms): 2,246 to 2,685 s each on 32 vCPUs (AMD EPYC).", "PBEsol relaxation of the bulk, in our DFT code (1 atoms): 12 s on 16 vCPUs (AMD EPYC).", "PBEsol single points of the bicrystal and the perfect crystal, in our DFT code (71 atoms): 1,843 s on 32 vCPUs (AMD EPYC).", "PBEsol single point of the cleaved cell, in our DFT code (139 atoms): 774 s on 32 vCPUs (AMD EPYC).", "RPBE relaxation of the bulk, in our DFT code (1 atoms): 13 s on 16 vCPUs (AMD EPYC).", "RPBE single points of the bicrystal and the perfect crystal, in our DFT code (71 atoms): 1,715 s on 32 vCPUs (Intel Xeon).", "RPBE single point of the cleaved cell, in our DFT code (139 atoms): 953 s on 32 vCPUs (Intel Xeon)."]}